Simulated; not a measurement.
{"formula": "CrNpSe4", "space_group": "P2/m", "property": "band gap", "method": {"name": "HSE06, without phonons or spin–orbit coupling", "program": "dft", "known_error": "We have no test on such magnets, and in our tests on four magnetic dioxides of actinides HSE06 missed the measured gap by 0.3 eV on average."}, "notes": ["Whether the gap is direct is judged in the zone of the magnetic cell, which is twice as large as the crystal's primitive cell and folds its bands.", "HSE06 can open a false gap in a magnetic chalcogenide, pnictide or intermetallic compound of V, Cr, Fe, Co or Ni that is really a metal, or make a real gap far too wide: in one of our tests three times the measured one.", "HSE06 with spin–orbit coupling isn't set up here for magnets.", "Spin–orbit coupling, which is left out, splits a partly filled f shell, and may change this gap markedly.", "The remaining notes are on the crystal's structure and ground state.", "A partly filled 5f shell has several states in r²SCAN, and a calculation can end in one that is up to 0.1 eV per atom above the lowest, with another gap and another ranking of the magnetic orders.", "The ground state's moments on neptunium are the spins alone, without the orbital moments that spin–orbit coupling brings. The real moments on neptunium, and their order, may be quite different, or they may vanish.", "r²SCAN puts the filled 5f levels of neptunium too high and the empty ones too low, so the real gap may be much wider than r²SCAN's.", "The ground state's two gaps alone don't show whether spin–orbit coupling has inverted the bands.", "r²SCAN+rVV10 can choose the wrong magnetic order, or give one to a crystal that really has none."], "values": {"band_gap_eV": 0.91, "gap_type": "indirect", "least_direct_gap_eV": 1.09, "band_gap_with_spin_orbit_eV": null}, "structure": {"cell": {"a": 6.349, "b": 3.857, "c": 6.133, "beta": 89.91}, "sites": [["Cr", "1a", 0, 0, 0], ["Np", "1e", 0.5, 0.5, 0], ["Se", "2m", 0.3129, 0, 0.7411], ["Se", "2n", 0.1419, 0.5, 0.2382]], "relaxed_in": "r²SCAN+rVV10", "starting_structure": "a calculated one from the Alexandria database"}, "ground_state": {"method": "r²SCAN+rVV10", "program": "dft", "energy_above_hull_meV_per_atom": 136, "band_gap_eV": 0.49, "band_gap_with_spin_orbit_eV": 0.27, "magnetic_order": "antiferromagnetic"}, "run_times": {"this_property": ["HSE06 single point with band energies, 2 runs (12 atoms, 30 k-points, bands at 9 k-points, spin-polarised): 5.9 to 11 min each on 16 vCPUs.", "PBEsol+U single point, 6 runs (12 atoms, 8 k-points, spin-polarised): 10 to 38 s each on 4 vCPUs, summing to 2.2 min.", "PBEsol+U search for the lowest filling of the orbitals (12 atoms, 8 k-points, spin-polarised, light settings): 19 s on 4 vCPUs (AMD EPYC).", "Together these used 4.7 vCPU-hours."]}}